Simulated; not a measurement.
{"formula": "TlPuO(AsO4)", "space_group": "C2/c", "property": "magnetic ground state among collinear orders", "method": {"name": "r²SCAN", "program": "dft", "known_error": "On compounds of Ce, Yb and the actinides in our tests, it told rightly whether a magnet has a net moment or is an antiferromagnet in 29 of 41, and gave moments to 30 of 43 that have no magnetic order."}, "notes": ["The moments are spins alone, and a site's is that within a sphere whose radius is about 0.4 of its atom's shortest bond.", "A label such as O1 counts that element's sites, in the structure's order.", "The values with spin–orbit coupling rest on a further run, with no atom moved and the spins started along c. All the others leave it out. A small change in an actinide's spin doesn't show that the coupling matters little.", "A partly filled 5f shell has several states in r²SCAN, and a calculation can end in one that is up to 0.1 eV per atom above the lowest, with another gap and another ranking of the magnetic orders.", "The moments on plutonium are the spins alone, without the orbital moment, which opposes the spin and is usually as large or larger. The real moments on plutonium, and their order, may be quite different, or they may vanish.", "r²SCAN puts the filled 5f levels of plutonium too high and the empty ones too low, so the real gap may be much wider than r²SCAN's, as it was by 1.5 to 2 eV in our tests of three dioxides.", "With spin–orbit coupling a gap in r²SCAN is usually too narrow, so it needn't be nearer the real one than the gap without."], "caution": "Some of these results are doubtful; see the notes after them.", "values": {"magnetic_order": "ferromagnetic", "kind_of_order_is_decided_in_this_method": false, "net_moment_μB_per_formula_unit": 4.0, "magnetisation_T": 0.35, "site_moments_μB": {"Pu": 3.47, "O1": -0.11}, "with_spin_orbit": {"sizes_of_spin_moments_μB": {"Pu": 3.32}, "net_spin_moment_μB_per_formula_unit": 3.86}, "without_it_on_the_same_k_points": {"sizes_of_spin_moments_μB": {"Pu": 3.47}, "net_spin_moment_μB_per_formula_unit": 4.0}, "list_of_orders": [{"order": "parallel spins", "energy_meV_per_magnetic_atom": 0}, {"order": "spins opposed in none of the Pu–Pu pairs at 3.98 Å and half at 6.26 Å", "energy_meV_per_magnetic_atom": 0.2}, {"order": "spins opposed in none of the Pu–Pu pairs at 3.98 Å and all at 6.26 Å", "energy_meV_per_magnetic_atom": 0.3}, {"order": "spins opposed in half of the Pu–Pu pairs at 3.98 Å and 1/4 at 6.26 Å", "energy_meV_per_magnetic_atom": 12.6}, {"order": "spins opposed in all of the Pu–Pu pairs at 3.98 Å and half at 6.26 Å", "energy_meV_per_magnetic_atom": 24}]}, "structure": {"cell": {"a": 7.507, "b": 10.018, "c": 7.958, "beta": 116.42}, "sites": [["Tl", "4e", 0, 0.33, 0.25], ["Pu", "4a", 0, 0, 0], ["As", "4e", 0, 0.6887, 0.25], ["O", "4e", 0, 0.0653, 0.25], ["O", "8f", 0.0846, 0.213, 0.6262], ["O", "8f", 0.1843, 0.4112, 0.8981]], "relaxed_in": "r²SCAN", "starting_structure": "a calculated one from the Alexandria database"}, "ground_state": {"method": "r²SCAN", "program": "dft", "energy_above_hull_meV_per_atom": 35}, "notes_on_the_results": {"notes": ["By their coarse meshes of k-points, the list's energies can be several meV off.", "The magnetic order is undecided, since the lowest states are too close to rank with confidence. One of them has opposed spins and no net moment, and the values are for another. The pairs that O bridges at over 140° are Pu–O–Pu at 3.98 Å (144°).", "This is the lowest state found from nine collinear starts. The list's distances and energies, per Pu, are from rougher runs with fewer k-points, on the structure relaxed from parallel spins. With the full k-points, and relaxed only where that promised a gain, the best other state lies 0.4 meV per Pu higher. The list leaves out further states, from +12.8 up."]}}